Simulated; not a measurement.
{"conductor": "OsAl (CsCl type)", "space_group": "Pm-3m (221)", "shape": "a free-standing (110) film", "atoms_in_the_bare_cut's_repeat": "Al14Os14", "nominal_thickness_nm_at_r²SCAN's_lattice": 2.97, "series": ["The (110) films of OsAl (CsCl type)", "Conductors' bare films of about 3 nm in thickness"], "about": "The ballistic conductance counts the channels that are open along the current, with the atoms at rest. It's the most that this perfect periodic structure could pass, with ideal contacts, and isn't a resistivity: a real line conducts far less once it's longer than a mean free path, and roughness can scatter its surface's states most.", "method": "Plane-wave PAW DFT in VASP, in r²SCAN, PBEsol, RPBE and PBEsol+SOC, at 450 eV, with the datasets Al and Os, about 15 Å of vacuum and no dipole correction. The structure is r²SCAN's, and in PBEsol and RPBE it's scaled evenly to that method's own bulk volume, without being relaxed again. PBEsol+SOC adds spin–orbit coupling to PBEsol's converged potential, without further self-consistency. The self-consistent run, which gives the work function, has a Gaussian smearing of 0.06 eV, and k-points that span 60 Å or more. In its fixed potential we took the bands and their slopes at 165 k-points in r²SCAN. Our own script then continued each level linearly across its cell of that mesh, found the chemical potential at 300 K, and averaged the number of open channels over the electrons' energies. The bulk's values are calculated likewise, along the same direction. The nominal thickness is that of a layer that holds the conductor's atoms at the bulk's mean volume for an atom. The excess energy is at 0 K, over as much of the bulk crystal as its atoms make. 1 fΩ m² is 10⁻¹⁵ Ω m², and one quantum is 77.5 µS.", "structure_found_by": "It's a flat cut through the crystal. It keeps r²SCAN's bulk lattice along its plane, in the shortest repeat. PBEsol relaxed all its atoms, both as cut and from a shaken start with no symmetry. The shaken one ended no lower, to within 9 meV, so r²SCAN then relaxed the other. Longer repeats and other packings weren't searched, so it needn't be the lowest form, and a real film might reconstruct or break up. r²SCAN's relaxation has 0.1 eV of smearing, and k-points that span 40 Å or more. With those it also tried a start with parallel moments and one with mixed signs. No moment of 0.1 μB stayed that lowers the cell by 3 meV, so the final runs start with no spin.", "tests": "Our sums gave free electrons' exact conductance within 1% in one, two and three dimensions, but they can miscount at a node or a small gap, usually upwards, unless the mesh there is very fine. Several metals' bulk conductances are within about 1% of those that a second code, our DFT code, gave by another method, and CoSi's and CuAl2's within 3%. A finer mesh moved most tested bulks' by at most about 1%. In seven films, of Cu, Ru, Mo, NiAl, MoP, CoSi and NbAs, a cutoff of 600 eV, 5 Å more vacuum, denser k-points or a finer mesh for the bands moved r²SCAN's conductance by at most 1.1%, its excess energy by 0.4% and its work function by 0.03 eV (0.7%). ", "lab_check": "The conductance hasn't been checked against measurements. The work functions missed our check, on 24 clean faces of ten elements, in films of 1.5 nm or more, against Derry, Kern and Worth's recommended values (as arXiv:1902.07811 quotes them). On average r²SCAN's were 0.28 eV (5.9%) off, PBEsol's 0.20 eV (4.2%) and RPBE's 0.41 eV (8.7%), mostly too low, where our mark was 5%. Their changes between faces were 38 to 43% off, against a mark of 35%, though about 89% had the right sign.", "results": {"r²SCAN": {"ballistic_conductance_along": {"[001]": {"in_quanta_of_2e2_over_h_per_nm_of_width": 44.5, "per_area_of_the_cross_section_per_fOhm_m2": 1.16, "the_bulk's_per_fOhm_m2": 1.26, "over_the_bulk's": 0.925, "quanta_with_the_chemical_potential_shifted_by_eV": {"-0.2": 45.4, "-0.1": 44.4, "+0.1": 43.7, "+0.2": 40.0}, "conductivity_over_the_bulk's_if_all_states_had_one_lifetime": 0.75}, "[1-10]": {"in_quanta_of_2e2_over_h_per_nm_of_width": 37.1, "per_area_of_the_cross_section_per_fOhm_m2": 0.969, "the_bulk's_per_fOhm_m2": 1.36, "over_the_bulk's": 0.714, "quanta_with_the_chemical_potential_shifted_by_eV": {"-0.2": 39.2, "-0.1": 38.1, "+0.1": 36.1, "+0.2": 33.9}, "conductivity_over_the_bulk's_if_all_states_had_one_lifetime": 0.56}}, "density_of_states_at_the_chemical_potential_per_eV_and_atom_of_the_conductor": 0.682, "the_bulk's_density_of_states": 0.623, "work_function_eV": 4.88, "excess_energy_eV_per_atom": 0.15, "excess_energy_per_nominal_surface_J_m2": 2.64}, "PBEsol": {"lengths_scaled_by": 0.9991, "ballistic_conductance_along": {"[001]": {"in_quanta_of_2e2_over_h_per_nm_of_width": 45.3, "per_area_of_the_cross_section_per_fOhm_m2": 1.18, "the_bulk's_per_fOhm_m2": 1.27, "over_the_bulk's": 0.936, "quanta_with_the_chemical_potential_shifted_by_eV": {"-0.2": 45.1, "-0.1": 44.8, "+0.1": 43.2, "+0.2": 39.2}, "conductivity_over_the_bulk's_if_all_states_had_one_lifetime": 0.782}, "[1-10]": {"in_quanta_of_2e2_over_h_per_nm_of_width": 36.8, "per_area_of_the_cross_section_per_fOhm_m2": 0.961, "the_bulk's_per_fOhm_m2": 1.37, "over_the_bulk's": 0.701, "quanta_with_the_chemical_potential_shifted_by_eV": {"-0.2": 38.8, "-0.1": 38.2, "+0.1": 35.9, "+0.2": 33.1}, "conductivity_over_the_bulk's_if_all_states_had_one_lifetime": 0.535}}, "density_of_states_at_the_chemical_potential_per_eV_and_atom_of_the_conductor": 0.726, "the_bulk's_density_of_states": 0.643, "work_function_eV": 4.97, "excess_energy_eV_per_atom": 0.153, "excess_energy_per_nominal_surface_J_m2": 2.71}, "RPBE": {"lengths_scaled_by": 1.0117, "ballistic_conductance_along": {"[001]": {"in_quanta_of_2e2_over_h_per_nm_of_width": 44.3, "per_area_of_the_cross_section_per_fOhm_m2": 1.14, "the_bulk's_per_fOhm_m2": 1.23, "over_the_bulk's": 0.929, "quanta_with_the_chemical_potential_shifted_by_eV": {"-0.2": 44.9, "-0.1": 44.3, "+0.1": 42.7, "+0.2": 38.1}, "conductivity_over_the_bulk's_if_all_states_had_one_lifetime": 0.764}, "[1-10]": {"in_quanta_of_2e2_over_h_per_nm_of_width": 36.1, "per_area_of_the_cross_section_per_fOhm_m2": 0.933, "the_bulk's_per_fOhm_m2": 1.33, "over_the_bulk's": 0.7, "quanta_with_the_chemical_potential_shifted_by_eV": {"-0.2": 38.3, "-0.1": 37.7, "+0.1": 35.2, "+0.2": 32.2}, "conductivity_over_the_bulk's_if_all_states_had_one_lifetime": 0.539}}, "density_of_states_at_the_chemical_potential_per_eV_and_atom_of_the_conductor": 0.761, "the_bulk's_density_of_states": 0.683, "work_function_eV": 4.73, "excess_energy_eV_per_atom": 0.13, "excess_energy_per_nominal_surface_J_m2": 2.24}, "PBEsol+SOC": {"lengths_scaled_by": 0.9991, "ballistic_conductance_along": {"[001]": {"in_quanta_of_2e2_over_h_per_nm_of_width": 40.4, "per_area_of_the_cross_section_per_fOhm_m2": 1.06, "the_bulk's_per_fOhm_m2": 1.21, "over_the_bulk's": 0.872, "quanta_with_the_chemical_potential_shifted_by_eV": {"-0.2": 42.7, "-0.1": 41.4, "+0.1": 38.8, "+0.2": 35.8}, "conductivity_over_the_bulk's_if_all_states_had_one_lifetime": 0.688}, "[1-10]": {"in_quanta_of_2e2_over_h_per_nm_of_width": 32.0, "per_area_of_the_cross_section_per_fOhm_m2": 0.836, "the_bulk's_per_fOhm_m2": 1.25, "over_the_bulk's": 0.669, "quanta_with_the_chemical_potential_shifted_by_eV": {"-0.2": 34.2, "-0.1": 33.1, "+0.1": 31.3, "+0.2": 29.9}, "conductivity_over_the_bulk's_if_all_states_had_one_lifetime": 0.529}}, "density_of_states_at_the_chemical_potential_per_eV_and_atom_of_the_conductor": 0.68, "the_bulk's_density_of_states": 0.63}}, "agreement_on_the_conductance_per_area": {"[001]": {"range_across_methods_as_percent_of_their_mean": 11, "it_is": "below the bulk's in every method"}, "[1-10]": {"range_across_methods_as_percent_of_their_mean": 14, "it_is": "below the bulk's in every method"}}, "inside_the_film": {"about": "In r²SCAN. The shares of the conductance along [001] weigh each state by its projections on the atoms' spheres, which favour d orbitals.", "layers": 14, "spacings_of_the_top_layers_in_the_bulk_and_here_A": [[2.12, 2.118], [2.12, 2.106], [2.12, 2.12]], "percent_of_the_conductance_by_layer_from_the_top": [["AlOs", 8.7], ["AlOs", 7.5], ["AlOs", 6.1], ["AlOs", 6.8], ["AlOs", 7.1], ["AlOs", 6.9], ["AlOs", 6.9], ["AlOs", 6.9], ["AlOs", 6.9], ["AlOs", 7.1], ["AlOs", 6.8], ["AlOs", 6.1], ["AlOs", 7.5], ["AlOs", 8.7]], "surface_states": {"about": "States with over three quarters of their weight within 5 Å of the outermost atoms. We haven't tested which of them are topological.", "percent_of_the_conductance": 3, "percent_of_the_atoms_that_lie_there": 43}}, "structure_in_r²SCAN": {"repeat_A": [[2.9976, 0.0, 0.0], [0.0, 4.2392, 0.0]], "currents'_directions": {"[001]": [1.0, 0.0, 0.0], "[1-10]": [0.0, 1.0, 0.0]}, "atoms_A": [["Os", 1.499, 0.0, 7.554], ["Al", 0.0, 2.12, 7.514], ["Os", 1.499, 2.12, 9.663], ["Al", 0.0, 0.0, 9.642], ["Os", 1.499, 0.0, 11.749], ["Al", 0.0, 2.12, 11.768], ["Os", 1.499, 2.12, 13.88], ["Al", 0.0, 0.0, 13.878], ["Os", 1.499, 0.0, 16.0], ["Al", 0.0, 2.12, 16.0], ["Os", 1.499, 2.12, 18.12], ["Al", 0.0, 0.0, 18.122], ["Os", 1.499, 0.0, 20.242], ["Al", 0.0, 2.12, 20.237], ["Os", 1.499, 2.12, 22.358], ["Al", 0.0, 0.0, 22.363], ["Os", 1.499, 0.0, 24.48], ["Al", 0.0, 2.12, 24.478], ["Os", 1.499, 2.12, 26.6], ["Al", 0.0, 0.0, 26.6], ["Os", 1.499, 0.0, 28.72], ["Al", 0.0, 2.12, 28.722], ["Os", 1.499, 2.12, 30.851], ["Al", 0.0, 0.0, 30.832], ["Os", 1.499, 0.0, 32.937], ["Al", 0.0, 2.12, 32.958], ["Os", 1.499, 2.12, 35.046], ["Al", 0.0, 0.0, 35.086]]}, "run_times": ["r²SCAN relaxation of a bulk crystal, in VASP (2 atoms): 13 s on 16 vCPUs (AMD EPYC).", "r²SCAN bands of a bulk crystal, in VASP (2 atoms): 427 s on 16 vCPUs (AMD EPYC).", "PBEsol relaxation of a bulk crystal, in VASP, 2 runs (2 atoms): 7 to 10 s each on 16 vCPUs (AMD EPYC, Intel Xeon).", "PBEsol bands of a bulk crystal, in VASP (2 atoms): 176 s on 16 vCPUs (AMD EPYC).", "RPBE relaxation of a bulk crystal, in VASP, 2 runs (2 atoms): 8 to 12 s each on 16 vCPUs (AMD EPYC).", "RPBE bands of a bulk crystal, in VASP (2 atoms): 134 s on 16 vCPUs (Intel Xeon).", "PBEsol bands with spin–orbit coupling of a bulk crystal, in VASP (2 atoms): 697 s on 16 vCPUs (AMD EPYC).", "PBEsol relaxation of a film, in VASP, 2 runs (28 atoms): 531 to 1,044 s each on 32 vCPUs (AMD EPYC, Intel Xeon).", "r²SCAN relaxation of a film, in VASP (28 atoms): 1,212 s on 32 vCPUs (AMD EPYC).", "r²SCAN single point of a film, in VASP, 2 runs (28 atoms): 2,808 to 3,272 s each on 32 vCPUs (AMD EPYC).", "r²SCAN bands of a film, in VASP (28 atoms): 2,857 s on 32 vCPUs (AMD EPYC).", "r²SCAN single point of a bulk crystal, in VASP (2 atoms): 202 s on 16 vCPUs (AMD EPYC).", "PBEsol bands of a film, in VASP (28 atoms): 1,416 s on 32 vCPUs (AMD EPYC).", "PBEsol single point of a bulk crystal, in VASP (2 atoms): 40 s on 16 vCPUs (Intel Xeon).", "RPBE bands of a film, in VASP (28 atoms): 1,416 s on 32 vCPUs (AMD EPYC).", "RPBE single point of a bulk crystal, in VASP (2 atoms): 67 s on 16 vCPUs (Intel Xeon).", "PBEsol bands with spin–orbit coupling of a film, in VASP (28 atoms): 3,722 s on 32 vCPUs (Intel Xeon)."]}